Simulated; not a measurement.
{"formula": "RePCl9", "space_group": "P-1", "property": "lattice thermal conductivity", "of": {"temperature_K": 600}, "method": {"name": "the phonons' Boltzmann equation with three-phonon, four-phonon and isotope scattering but none by spins, and wave-like tunnelling between branches, on forces from r²SCAN+rVV10", "program": "The DFT code, phono3py 4.13 and FourPhonon 1.3, with our own scripts for the force constants", "known_error": "In our tests near 300 K, some in PBEsol, crystals that were too anharmonic for this method or had imaginary modes came out at 0.3 to 4 times the measured value."}, "notes": ["The forces are those of the antiferromagnetic state that was calculated, at 0 K. Heat that the spins carry is left out, and so is their scattering of phonons. That scattering would lower the lattice's part, above all where the spins are disordered. In our test at 300 K, MnF₂, MnO and MnTe, and NiO and Fe₂O₃ with a U, came out at 0.7 to 1.4 times their measured conductivities, but Cr₂O₃ at 3.4 times.", "An element's sites are numbered in the order in which the structure lists them.", "Wavevectors q are in the reciprocal axes of the conventional cell.", "The values leave out spin–orbit coupling.", "The remaining notes are on the crystal's structure and ground state.", "Without a U, the gap in r²SCAN+rVV10 of a compound with moments on an open d shell can be several times too narrow.", "With spin–orbit coupling a gap in r²SCAN+rVV10 is usually too narrow, so it needn't be nearer the real one than the gap without.", "The magnetic orders were compared without spin–orbit coupling, which is strong on Re, and can change which is lowest.", "r²SCAN+rVV10 can choose the wrong magnetic order, or give one to a crystal that really has none."], "caution": "Some of these results are doubtful; see the notes after them.", "values": {"conductivity_W_per_m_K": null}, "structure": {"cell": {"a": 6.78, "b": 8.893, "c": 9.302, "alpha": 100.25, "beta": 95.46, "gamma": 96.22}, "sites": [["Re", "2i", 0.1135, 0.1285, 0.1731], ["P", "2i", 0.4517, 0.3149, 0.7212], ["Cl", "2i", 0.0168, 0.7438, 0.6251], ["Cl", "2i", 0.084, 0.3393, 0.0579], ["Cl", "2i", 0.1287, 0.9126, 0.2844], ["Cl", "2i", 0.2199, 0.9853, 0.9489], ["Cl", "2i", 0.2381, 0.4463, 0.7303], ["Cl", "2i", 0.337, 0.5947, 0.3779], ["Cl", "2i", 0.3458, 0.1111, 0.6115], ["Cl", "2i", 0.4431, 0.2153, 0.2601], ["Cl", "2i", 0.4406, 0.6946, 0.0798]], "relaxed_in": "r²SCAN+rVV10", "starting_structure": "a measured one from the Crystallography Open Database"}, "ground_state": {"method": "r²SCAN+rVV10", "program": "dft", "energy_above_hull_meV_per_atom": 0, "magnetic_order": "antiferromagnetic"}, "notes_on_the_results": {"notes": ["The conductivity isn't settled, since at 600 K the calculated widths of its phonons are on average 17.0% of their frequencies, counting none as over 100%, and we trust this perturbation theory only up to 8%. Without four-phonon scattering, whose calculated rates are unsure once they are so high, the mean width would be 5.7%. The fitted force constants give no imaginary phonon.", "Much of the heat would pass by tunnelling between modes, which this method overestimates in a crystal of weakly bound layers, chains or molecules. The solution itself came to 0.31 W/(m K), as a mean over directions. That and the figures below may be far off, and count as no values. In our tests, crystals that were too anharmonic mostly came out at 0.4 to 0.9 times their measured conductivities, but CuI at 4 times. The force constants were fitted to the forces in 70 randomly displaced supercells, with Born charges found by perturbation theory with PBEsol+U, on the crystal as relaxed in that, with a U of 2.5 eV on Re.", "By direction, the solution came to 0.30 W/(m K) along a, 0.32 along b and 0.31 along c, and its principal values are 0.28, 0.31 and 0.35. The lowest lies 36° from a. The lowest isn't settled, since much of it is tunnelling between modes, which this method overestimates across weakly bound layers or chains. The middle principal value, 0.31, may be too high, since 71% of it is tunnelling between modes, which this method overestimates across weakly bound chains or molecules.", "The heat capacity is 1.62 MJ/(m³ K). In displacements as large as classical thermal motion's, the cubic forces are 23% of the harmonic ones. The strongest bonds set that figure, which says little of a loosely held atom. Over all the modes, most of which carry little heat, the phonons' widths are on average 17.0% of their frequencies, and would be 5.7% without four-phonon scattering. Four-phonon collisions make 28% of the scattering of those that carry the heat.", "Half of the heat is carried by phonons below 22 cm⁻¹, and nine tenths below 63, in a spectrum that reaches 656 and whose widest gap runs from 439 to 621. Half is carried by free paths of over 3.2 nm, in modes that hold 0.55% of the heat capacity. Half is carried by phonons that are faster than 1.5 km/s, and half by those that live longer than 1.9 ps. These medians follow whichever modes still carry the heat, so more scattering can raise them.", "By frequency, in steps of 50 cm⁻¹ from zero, the shares of the heat are 86, 7, 0, 1, 0 and 1%, with 4% above 300. By branch, counted from the lowest at each wavevector, the first 6 carry 25, 30, 27, 2, 2 and 2%, and the other 60 together 13%.", "These are the 8 modes with the largest shares of the heat on this mesh of 315 wavevectors, each with its number of equivalent wavevectors, its frequency, speed and lifetime, and their joint share: branch 3 at q = (1/9, 0, 0), ×2, 14 cm⁻¹, 2.5 km/s, 6.2 ps, 3.4%; branch 3 at q = (0, 0, 1/5), ×2, 22 cm⁻¹, 2.8 km/s, 3.1 ps, 3.1%; branch 3 at q = (0, 1/7, 0), ×2, 14 cm⁻¹, 2.6 km/s, 4.2 ps, 2.5%; branch 3 at q = (1/9, −1/7, 0), ×2, 22 cm⁻¹, 2.8 km/s, 3.1 ps, 2.1%; branch 3 at q = (0, 1/7, −1/5), ×2, 21 cm⁻¹, 2.4 km/s, 3.1 ps, 1.9%; branch 2 at q = (0, 1/7, 0), ×2, 11 cm⁻¹, 1.9 km/s, 5.8 ps, 1.9%; branch 2 at q = (1/9, 0, 0), ×2, 9 cm⁻¹, 1.7 km/s, 6.5 ps, 1.6%; branch 1 at q = (0, 0, 1/5), ×2, 10 cm⁻¹, 1.4 km/s, 6.2 ps, 1.6%. The modes nearest Γ also stand for the longer waves that the mesh misses, so their shares, and those of the lowest frequencies, depend on the mesh. The four-phonon rates are sampled at random, so the lifetime and share of a mode that is scattered mostly that way can be far off.", "It would be 19% higher without four-phonon scattering, the same with one isotope of each element, and the same by relaxation times. Tunnelling between modes gives 72% of it, or 0.23 W/(m K), which is left out of the shares of the heat above. Our own correction for the longest sound waves, which phono3py's mesh samples poorly, gives 5% of the conductivity. In grains of 100 nm, whose walls scatter every phonon, it is 0.31 W/(m K), or 100% as much. That includes 0.23 W/(m K) of tunnelling, which was calculated again with the walls' scattering added to the modes' widths. Of the heat in those grains, tunnelling aside, half is carried below 23 cm⁻¹ and nine tenths below 66, and the lowest three branches carry 81%. Tunnelling isn't calculated again for the mean values without four-phonon scattering and with one isotope of each element, but is held at 0.23 W/(m K).", "By the fitted force constants, the lowest optical mode at Γ is 42 cm⁻¹, with 73% of its kinetic energy on Cl (28% on Cl1 and 15% on Cl2) and 25% on Re; and the lowest mode of the waves that double the cell, at q = (0, 0, 1/2), is 22 cm⁻¹, moving the atoms mostly along a, with 56% of its kinetic energy on Cl and 40% on Re. Under 40 cm⁻¹ the fit can be off by tens of cm⁻¹, and can hide a weak instability. A mode can be low because its atoms are heavy, so these shares needn't show which atom is held most loosely.", "At 600 K its phonons are strongly damped. Heat then also shifts their frequencies, which is left out, and can change the value by a third or more.", "A separate calculation of its harmonic spectrum, by frozen waves, found no imaginary mode at its own wavevectors.", "The remaining notes are on the crystal's structure and ground state.", "The ground state's band edges weren't searched for again with spin–orbit coupling, so its gap with that may be too wide."]}, "run_times": {"this_property": ["Drawing of randomly displaced supercells: 6 s on 4 vCPUs (AMD EPYC).", "r²SCAN+rVV10 single point, 74 runs (spin-polarised): from 25 s (132 atoms, 2 k-points) to 12 min (220 atoms, 4 k-points) on 16 vCPUs, summing to 3.1 h.", "PBEsol+U single point (44 atoms, 12 k-points, spin-polarised): 10 s on 16 vCPUs (Intel Xeon).", "PBEsol+U relaxation, 3 runs (44 atoms, spin-polarised): from 22 s (8 k-points, 2 steps) to 2.1 min (12 k-points, 20 steps) on 16 vCPUs (Intel Xeon), summing to 3.8 min.", "PBEsol+U single point with band energies, 2 runs (44 atoms, 48 k-points, spin-polarised): 83 s (bands at 23 k-points) and 1.7 min (bands at 54 k-points) on 16 vCPUs (Intel Xeon).", "PBEsol+U DFPT permittivity and Born charges with their ground state (44 atoms, 18 k-points, further k-points of its own for the field's response, spin-polarised): 10 min on 16 vCPUs (Intel Xeon).", "phono3py and FourPhonon, phonon Boltzmann transport with three-phonon scattering and randomly sampled four-phonon processes, after a fit of force constants to given forces (22 atoms, 315 three-phonon q-points): 17 min on 16 vCPUs (Intel Xeon).", "Together these used 59 vCPU-hours."]}}